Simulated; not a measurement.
{"formula": "SrPd4O8", "space_group": "R-3m", "property": "magnetic ground state among collinear orders", "method": {"name": "r²SCAN", "program": "dft", "known_error": "On insulators without a U in our tests, it told rightly whether a magnet has a net moment or is an antiferromagnet in 124 of 135, missed measured ordered moments by 0.4 μB on average, and gave an order to 9 of 22 that really have none. Its competing phases and elements may have used one too. Put on one zero, their energies agreed within 0.13 meV per atom in nine of ten, but about one magnetic run in fifty ended in another state."}, "notes": ["The moments are spins alone, and a site's is that within a sphere whose radius is about 0.4 of its atom's shortest bond.", "A label such as Pd1 counts that element's sites, in the structure's order."], "caution": "Some of these results are doubtful; see the notes after them.", "structure": {"cell": {"a": 6.192, "c": 17.914}, "sites": [["Sr", "3a", 0, 0, 0], ["Pd", "3b", 0, 0, 0.5], ["Pd", "9d", 0.5, 0, 0.5], ["O", "6c", 0, 0, 0.2213], ["O", "18h", 0.1535, 0.8465, 0.108]], "relaxed_in": "r²SCAN", "starting_structure": "a calculated one from the Alexandria database"}, "values": {"magnetic_order": "antiferromagnetic", "kind_of_order_is_decided_in_this_method": true, "net_moment_μB_per_formula_unit": 0.0, "site_moments_μB": {"Pd1": [1.27, -1.27], "O2": [0.11, -0.11]}, "list_of_orders": [{"order": "the ground state's order (spins opposed in 2/3 of the Pd1–Pd1 pairs at 6.19 Å and 1/3 at 6.96 Å)", "energy_meV_per_magnetic_atom": -14.5}, {"order": "spins opposed in 2/3 of the Pd1–Pd1 pairs at 6.19 Å and 2/3 at 6.96 Å", "energy_meV_per_magnetic_atom": -10.9}, {"order": "spins opposed in none of the Pd1–Pd1 pairs at 6.19 Å and all at 6.96 Å", "energy_meV_per_magnetic_atom": -3.8}, {"order": "parallel spins", "energy_meV_per_magnetic_atom": 0}]}, "ground_state": {"method": "r²SCAN", "program": "dft", "energy_above_hull_meV_per_atom": 70}, "notes_on_the_results": {"notes": ["By their coarse meshes of k-points, the list's energies can be several meV off.", "Spins are opposed in 2/3 of the Pd1–Pd1 pairs at 6.19 Å and in 1/3 at 6.96 Å. The spins form alternating (101) layers, 5.1 Å apart. With its spins parallel, the net moment is 2.00 μB per formula unit, which counts the spin outside the spheres too.", "This is the lowest state found from five collinear starts. The list's distances and energies, per magnetic atom, are from rougher runs with fewer k-points, on the structure relaxed from parallel spins. With the full k-points, and relaxed only where that promised a gain, this state lies 14.5 meV per magnetic atom below parallel spins. Relaxing this order promised next to no gain, so its structure is the one to which the parallel start relaxed. The list leaves out the state without moments, which lies at +612. The atoms that count as magnetic here are 1/4 of the Pd.", "Without a U, the gap in r²SCAN of a compound with moments on an open d shell can be several times too narrow."]}}